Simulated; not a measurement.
{"material": "Zr₃Co on CdZnTe₂(001)", "family": "metallic compounds on III–V and II–VI semiconductors", "design": {"semiconductor": "CdZnTe2", "face": "(001)", "contact": "Zr3Co"}, "name": "Zr₃Co on CdZnTe₂(001)", "semiconductor": "CdZnTe2", "semiconductor_face": "(001)", "contact": "Zr3Co", "contact_structure": "relaxed from COD 1524752", "contact_space_group": "Cmcm", "spin": "collinear, started from parallel moments", "terminating_element": null, "segregated_element": null, "method": "Periodic cells of alternating semiconductor and contact, each with two interfaces and its own orientation of the contact, which takes the strain. The learned potential PET-MAD chose each cell's endings and arrangement. Our DFT code then relaxed all but the semiconductor's middle in r²SCAN (PAW, 480 eV). A barrier joins r²SCAN's Fermi level to the bulk's HSE06 band edges through the electrostatic potential in that middle, with spin–orbit coupling in the valence edge. It and the interface energy are means of the cell's two interfaces. The interface energy is against the bulk semiconductor and the strained contact, whose strain energy is r²SCAN's, at the chemical potentials given, which are in the middle of any range that is left free, and against the pure element for any added atoms. What any stress in that crystal adds to their difference is taken out. The comparison with measurements doesn't test that strain energy. The interface energy with no reservoir has each cell at the potentials that favour it least, of those that the two crystals allow with the difference between the two mixed elements held as given. A relaxation has settled once its forces are under 0.12 eV/Å and the next step promises under 0.03 eV, or once they are under 0.35 eV/Å and two steps have gained under 0.03 eV.", "check_against_measurements": {"summary": "This method failed its comparison with measurements on such contacts. Against 47 published barriers of cleanly laid contacts on III–V crystals, nearly all pure metals and two on an antimony-covered face, it was 0.30 eV off (root mean square), and 0.19 eV too low on average. The difference between two contacts on one crystal was 0.22 eV off, which is worse than the 0.17 eV of predicting none, though the difference between two semiconductors under one metal did beat that. These compounds, the ordered alloys and interface energies are unchecked. So these values are this method's, and aren't known to be a real contact's.", "properties": {}}, "notes": ["every interface is clean and at 0 K; the search lets the outer 3 to 4 Å of each crystal mix, which for a reactive metal can take up most or all of the contact, as that may be only 11 Å thick", "the search is short and can miss the lowest arrangement, and the barriers have no image lowering or band bending", "the k-mesh is shifted to leave out the zone's centre, so states at a band's very edge aren't sampled; a negative barrier means that the Fermi level lies in the band, and its size is rough", "VASP supplied the band edges' small steps from the k-mesh to the true extrema, and the spin–orbit shift", "the two mixed elements' chemical potentials differ as the energies of formation of CdTe and ZnTe do, or as nearly as the contact allows", "CdZnTe₂ is an ordered crystal, which stands for the alloy with equal parts", "a parent compound's calculated gap is 0.2 to 0.4 eV too narrow, so this crystal's is probably narrower than the real alloy's", "the comparison with measurements above has no II–VI crystal; in a separate one, electron barriers on ZnS, ZnTe and CdTe were nearly 0.4 eV too low"], "caution": "Some of these results are doubtful; see the notes after them.", "electron_barrier_eV": 0.59, "hole_barrier_eV": 0.88, "hse06_band_gap_eV": 1.48, "interface_energy_J_per_m2": -0.21, "interface_energy_with_no_reservoir_J_per_m2": 0.17, "values_are": "means over the cells", "cells_without_a_result": 0, "barrier_standard_error_eV": 0.14, "barrier_standard_error_is": "from the 0.14 eV by which such a contact's cells usually scatter", "chemical_potentials_against_the_elements_eV": {"Cd": -0.56, "Zn": -0.56, "Te": -0.56, "Zr": -0.1, "Co": -0.3}, "cells": [{"contact_face": "(010)", "contact_strains_percent": [3.5, -1.5], "area_angstrom2": 59.9, "formula": "Cd12Co12Te29Zn12Zr36", "electron_barrier_eV": 0.59, "hole_barrier_eV": 0.88, "interface_energy_J_per_m2": -0.21, "k_mesh": [4, 4, 1], "largest_force_eV_per_angstrom": 0.101, "relaxation_settled": true, "thickest_mixed_layer_angstrom": 0.0, "contact_atoms": 48, "contact_atoms_over_3.6_angstrom_from_the_semiconductors": 32, "structure_from_the_learned_potential": {"lattice_angstrom": [[4.468, 4.468, 0.0], [-8.936, 4.468, 0.0], [2.683, 0.126, 43.609]], "species": ["Zr", "Zr", "Zr", "Zr", "Co", "Co", "Co", "Co", "Zr", "Zr", "Zr", "Zr", "Zr", "Zr", "Te", "Te", "Te", "Te", "Cd", "Cd", "Cd", "Te", "Te", "Te", "Zn", "Zn", "Zn", "Te", "Te", "Te", "Cd", "Cd", "Cd", "Te", "Te", "Te", "Zn", "Zn", "Zn", "Te", "Te", "Te", "Cd", "Cd", "Cd", "Te", "Te", "Te", "Zn", "Zn", "Zn", "Te", "Te", "Te", "Cd", "Cd", "Cd", "Te", "Te", "Te", "Zn", "Zn", "Te", "Te", "Zn", "Te", "Te", "Zr", "Zr", "Zr", "Zr", "Zr", "Zr", "Co", "Co", "Co", "Co", "Zr", "Zr", "Zr", "Zr", "Zr", "Zr", "Zr", "Zr", "Zr", "Zr", "Zr", "Zr", "Co", "Co", "Co", "Co", "Zr", "Zr", "Zr", "Zr", "Zr", "Zr", "Zr", "Zr"], "cartesian_positions_angstrom": [[-3.667, 3.252, -17.601], [-1.426, 5.488, -17.6], [-3.968, 8.024, -17.594], [-6.206, 5.786, -17.592], [-6.06, 3.4, -16.6], [-3.814, 5.638, -16.606], [-1.597, 1.178, -16.174], [0.639, 3.409, -16.132], [0.497, 5.8, -15.169], [3.081, 3.195, -15.14], [-1.755, 3.585, -15.107], [0.816, 0.983, -15.083], [-4.948, 4.554, -14.63], [-2.722, 6.767, -14.625], [-1.603, 1.13, -13.344], [0.669, 3.407, -13.355], [-2.828, 4.522, -12.483], [-6.963, 4.368, -12.472], [-5.098, 6.729, -12.266], [-2.068, 2.333, -10.633], [-2.186, 6.672, -10.624], [-4.679, 6.745, -9.372], [0.34, 2.237, -9.391], [-4.385, 2.168, -9.141], [-4.483, 4.533, -7.826], [-0.015, 0.083, -7.882], [0.009, 4.286, -7.782], [-6.702, 4.468, -6.376], [2.234, 4.468, -6.376], [-2.234, 4.468, -6.376], [-2.234, 6.702, -4.653], [-6.702, 6.702, -4.653], [-2.234, 2.234, -4.653], [-4.468, 2.234, -2.929], [-4.468, 6.702, -2.929], [0.0, 2.234, -2.929], [-4.468, 4.468, -1.464], [0.0, 0.0, -1.464], [0.0, 4.468, -1.464], [-6.702, 4.468, 0.0], [2.234, 4.468, 0.0], [-2.234, 4.468, 0.0], [-2.234, 6.702, 1.724], [-6.702, 6.702, 1.724], [-2.234, 2.234, 1.724], [-4.468, 2.234, 3.447], [-4.468, 6.702, 3.447], [0.0, 2.234, 3.447], [-4.468, 4.468, 4.912], [0.0, 0.0, 4.912], [0.0, 4.468, 4.912], [-6.702, 4.468, 6.376], [2.234, 4.468, 6.376], [-2.234, 4.468, 6.376], [-2.065, 6.704, 8.035], [-6.756, 6.709, 8.11], [-2.316, 2.253, 8.115], [-0.006, 6.455, 9.879], [-4.382, 6.602, 9.707], [-0.049, 2.279, 9.88], [-4.641, 4.304, 10.896], [-4.457, 8.851, 11.0], [-6.756, 4.775, 12.585], [2.358, 4.406, 12.603], [0.179, 2.53, 12.625], [-3.337, 3.572, 13.425], [-1.131, 5.734, 13.462], [-0.042, 0.219, 14.743], [2.186, 2.42, 14.772], [1.287, 5.604, 15.179], [-5.788, 3.703, 15.213], [-0.925, 3.327, 15.249], [-3.529, 5.921, 15.28], [-1.149, 5.782, 16.233], [-3.391, 3.546, 16.259], [3.332, 3.547, 16.734], [1.088, 1.289, 16.734], [0.948, 3.695, 17.707], [-1.292, 1.457, 17.709], [-5.45, 5.618, 17.714], [-3.217, 7.843, 17.715], [-4.49, 2.414, 18.212], [-2.253, 4.655, 18.216], [1.1, 1.294, 20.101], [3.332, 3.532, 20.106], [-2.103, 2.264, 20.617], [0.132, 4.497, 20.617], [-4.637, 4.798, 20.62], [-2.404, 7.032, 20.62], [-2.252, 4.645, 21.563], [-4.488, 2.411, 21.565], [-0.021, 0.18, 22.156], [2.211, 2.412, 22.154], [-6.568, 4.499, 23.1], [-4.335, 6.732, 23.101], [-0.17, 2.567, 23.102], [2.064, 4.8, 23.103], [-3.37, 3.532, 23.616], [-1.133, 5.762, 23.621], [2.222, 2.414, 25.503], [-0.022, 0.172, 25.496]]}, "structure_relaxed_in_r2scan": {"lattice_angstrom": [[4.468, 4.468, 0.0], [-8.936, 4.468, 0.0], [2.68, 0.139, 43.566]], "species": ["Zr", "Zr", "Zr", "Zr", "Co", "Co", "Co", "Co", "Zr", "Zr", "Zr", "Zr", "Zr", "Zr", "Te", "Te", "Te", "Te", "Cd", "Cd", "Cd", "Te", "Te", "Te", "Zn", "Zn", "Zn", "Te", "Te", "Te", "Cd", "Cd", "Cd", "Te", "Te", "Te", "Zn", "Zn", "Zn", "Te", "Te", "Te", "Cd", "Cd", "Cd", "Te", "Te", "Te", "Zn", "Zn", "Zn", "Te", "Te", "Te", "Cd", "Cd", "Cd", "Te", "Te", "Te", "Zn", "Zn", "Te", "Te", "Zn", "Te", "Te", "Zr", "Zr", "Zr", "Zr", "Zr", "Zr", "Co", "Co", "Co", "Co", "Zr", "Zr", "Zr", "Zr", "Zr", "Zr", "Zr", "Zr", "Zr", "Zr", "Zr", "Zr", "Co", "Co", "Co", "Co", "Zr", "Zr", "Zr", "Zr", "Zr", "Zr", "Zr", "Zr"], "cartesian_positions_angstrom": [[-3.636, 3.231, -17.596], [-1.396, 5.455, -17.59], [-3.994, 8.044, -17.581], [-6.239, 5.801, -17.574], [-6.055, 3.39, -16.582], [-3.8, 5.632, -16.611], [-1.611, 1.17, -16.22], [0.649, 3.432, -16.176], [0.491, 5.804, -15.108], [3.078, 3.204, -15.118], [-1.75, 3.578, -15.094], [0.798, 0.998, -15.061], [-4.947, 4.563, -14.622], [-2.731, 6.762, -14.605], [-1.6, 1.134, -13.385], [0.666, 3.409, -13.381], [-2.83, 4.504, -12.495], [-7.003, 4.405, -12.47], [-5.087, 6.754, -12.309], [-2.059, 2.283, -10.684], [-2.182, 6.674, -10.682], [-4.653, 6.744, -9.366], [0.334, 2.236, -9.379], [-4.384, 2.164, -9.164], [-4.482, 4.529, -7.844], [-0.012, 0.083, -7.891], [-0.001, 4.288, -7.796], [-6.702, 4.468, -6.376], [2.234, 4.468, -6.376], [-2.234, 4.468, -6.376], [-2.234, 6.702, -4.653], [-6.702, 6.702, -4.653], [-2.234, 2.234, -4.653], [-4.468, 2.234, -2.929], [-4.468, 6.702, -2.929], [0.0, 2.234, -2.929], [-4.468, 4.468, -1.464], [0.0, 0.0, -1.464], [0.0, 4.468, -1.464], [-6.702, 4.468, 0.0], [2.234, 4.468, 0.0], [-2.234, 4.468, 0.0], [-2.234, 6.702, 1.724], [-6.702, 6.702, 1.724], [-2.234, 2.234, 1.724], [-4.468, 2.234, 3.447], [-4.468, 6.702, 3.447], [0.0, 2.234, 3.447], [-4.468, 4.468, 4.912], [0.0, 0.0, 4.912], [0.0, 4.468, 4.912], [-6.702, 4.468, 6.376], [2.234, 4.468, 6.376], [-2.234, 4.468, 6.376], [-2.077, 6.709, 8.053], [-6.744, 6.707, 8.129], [-2.331, 2.252, 8.127], [-0.015, 6.443, 9.876], [-4.386, 6.581, 9.738], [-0.051, 2.25, 9.88], [-4.61, 4.279, 10.966], [-4.468, 8.826, 11.038], [-6.761, 4.766, 12.608], [2.324, 4.449, 12.603], [0.163, 2.551, 12.616], [-3.355, 3.582, 13.472], [-1.131, 5.74, 13.508], [-0.044, 0.219, 14.736], [2.182, 2.414, 14.771], [1.27, 5.627, 15.169], [-5.774, 3.708, 15.213], [-0.932, 3.324, 15.217], [-3.53, 5.931, 15.236], [-1.159, 5.767, 16.284], [-3.368, 3.565, 16.325], [3.347, 3.543, 16.72], [1.096, 1.283, 16.744], [0.92, 3.718, 17.697], [-1.324, 1.478, 17.699], [-5.423, 5.592, 17.725], [-3.178, 7.818, 17.716], [-4.49, 2.411, 18.252], [-2.236, 4.648, 18.281], [1.098, 1.299, 20.08], [3.332, 3.535, 20.086], [-2.061, 2.221, 20.596], [0.173, 4.46, 20.594], [-4.677, 4.846, 20.596], [-2.44, 7.079, 20.594], [-2.254, 4.651, 21.53], [-4.486, 2.419, 21.537], [-0.018, 0.186, 22.162], [2.212, 2.418, 22.154], [-6.525, 4.455, 23.091], [-4.297, 6.689, 23.094], [-0.212, 2.614, 23.093], [2.023, 4.847, 23.096], [-3.37, 3.534, 23.605], [-1.138, 5.768, 23.611], [2.22, 2.423, 25.428], [-0.016, 0.172, 25.402]]}}], "notes_on_the_results": {"notes": ["in cell 1 the two interfaces together are rich in the semiconductor's anions, as the search could choose among a face's endings and add atoms; a real contact with fewer to draw on could have another barrier", "a negative interface energy may mean that the two crystals gain by reacting, or may come from where a free chemical potential was put in its range. The barrier is that of the arrangements found, and another search could give a different one", "the search could add or remove atoms at the chemical potentials given, as if from a reservoir, and the interface energy includes what that gained; had the two crystals been their only source, with pure elements left over or the alloy's proportions shifted, the same cells would give 0.17 J/m², or less if those elements reacted in turn", "along (001) this ordered alloy is a stack of pure planes, and the search tried only three of each face's four endings, so which parent compound's layer meets the contact, and a surplus of up to a plane, may come from that limit or from only a slight preference", "the learned potential has no spin; in r²SCAN the moments were started parallel, and some may have turned over; no other start was tried, though another order may lie lower, and the real crystal may be antiferromagnetic or nonmagnetic"]}, "run_times": ["structure search with the learned potential PET-MAD, 2 runs (101 to 176 atoms): 717 to 1,010 s each on 16 vCPUs (AMD EPYC).", "r²SCAN relaxation in our DFT code (101 atoms): 324 s on 16 vCPUs (AMD EPYC).", "r²SCAN single point in our DFT code (101 atoms): 1,231 s on 60 vCPUs (AMD EPYC).", "r²SCAN relaxation of the bulk contact, strained and unstrained, in our DFT code (8 atoms): 387 s on 4 vCPUs (AMD EPYC)."]}